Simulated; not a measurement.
{"formula": "Zr3Al4C6", "space_group": "R-3m", "property": "barrier to an atom's migration", "of": {"atom": "Al", "mechanism": "interstitial", "path": "the easiest"}, "method": {"name": "r²SCAN in a supercell, on paths from nudged elastic bands in the learned potential PET-OMat", "program": "The DFT code, with UPET 0.3.1 and ASE 3.30 for the paths"}, "notes": ["The barrier is the least energy, above the lowest form of one isolated interstitial, at which the hops that were found join into an endless path. The energy to make the interstitial, its binding to other defects, and zero-point motion are left out.", "Each energy has its own size correction, for the strain between the defect and its periodic copies, which the potential finds in a cell of 273 atoms.", "Within one search, any second potential only recalculates the energies, with no atom moved, and its figures aren't given here.", "The search follows a limited number of forms and hops, and can miss a lower path.", "Fixed settings of the search for hops, unless a run says otherwise: BFGS relaxes the defect's forms to 0.015 eV/Å or for 150 steps, whichever comes first. Each hop is first relaxed halfway along, in up to 5 of the roomiest ways past the atoms in between. Only hops that may bear on a barrier, and a few more, get a band, by one of those ways. Another way gets one only if its middle lies below that band's top, so a lower way can be missed. A band starts with 5 to 9 images between its ends, and has springs of 1 eV/Å² and the improved tangent. FIRE moves it to 0.3 eV/Å or for 25 steps, and then, with its top image climbing and looser limits for the others, to 0.04 eV/Å or for 80 steps. A band that passes a resting place is split there. A top image that hasn't settled is then moved on its own, by BFGS. A hop is given up if its ends relax to other places, if over 0.12 eV/Å is left on its top image, or if an atom jumps over 2.2 Å between images. In a larger cell BFGS relaxes each form and saddle to 0.01 eV/Å or for 110 steps, with a saddle kept from moving along its band. Any band still running 120 minutes into the search is stopped, and so is any relaxation at 180 minutes.", "Fixed settings of DFT's correction of a hop: it takes up to 10 quasi-Newton steps, which start from the potential's force constants and move no atom over 0.2 Å. They end once the next is predicted to change the energy by under 0.02 eV, or 0.06 after the last that is allowed, and that change is added. A saddle whose first forces reach 0.15 eV/Å (rms) is also tested by a step off it, if any step is left.", "The remaining notes are on the crystal's structure and ground state.", "A measured crystal that otherwise matches it is reported with a distortion to a lower symmetry, which the calculated one lacks."], "caution": "Some of these results are doubtful; see the notes after them.", "values": {"barrier_eV": 1.15, "path_crosses_the_crystal": "in the ab plane", "hops_calculated_in_DFT": [{"between": "form A and form A", "atoms_move_by_Å": [2.21, 2.21], "saddle_above_the_lowest_form_eV": 1.15}], "neighbours_of_the_atom_that_moves_farthest": {"at_the_limiting_saddle": "3 C at 1.98 to 2.19 Å, 3 more C at 2.51 to 2.78 Å and 1 Zr at 2.88 Å", "nearest_other_atom_there": "Al at 2.47 Å", "nearest_C_there_had_they_not_moved": "2.00 to 2.30 Å", "nearest_C_when_it_is_on_its_lattice_site": "4 at 1.94 to 2.13 Å"}, "size_correction_in_the_barrier_eV": -0.14, "by_the_learned_potential_alone": {"barrier_eV": 0.99, "energies_along_the_limiting_hop_without_size_correction_eV": [0.0, 0.44, 0.92, 1.13, 0.96, 0.48, 0.0], "limiting_hop_bows_by_Å": 0.2}}, "structure": {"cell": {"a": 3.34, "c": 49.188}, "sites": [["Zr", "3a", 0, 0, 0], ["Zr", "6c", 0, 0, 0.3885], ["Al", "6c", 0, 0, 0.148], ["Al", "6c", 0, 0, 0.2314], ["C", "6c", 0, 0, 0.0837], ["C", "6c", 0, 0, 0.192], ["C", "6c", 0, 0, 0.3055]], "relaxed_in": "r²SCAN", "starting_structure": "a measured one from the Crystallography Open Database"}, "ground_state": {"method": "r²SCAN", "program": "dft", "energy_above_hull_meV_per_atom": 33, "magnetic_order": "none"}, "notes_on_the_results": {"notes": ["The supercell has 91 atoms and repeats every 8.8 Å, with the crystal's lattice held. The interstitial is neutral, since the crystal is a metal. PET-MAD was tried first, but didn't reach the saddle of a hop that might decide the barrier.", "The potential's own figures, the hops' lengths, the neighbours at the saddle and the size corrections come from structures that the learned potential PET-OMat relaxed and DFT didn't. The potential was trained on PBE.", "As the potential relaxes it, without DFT, the interstitial can rest in several forms. Form A is at (0.00, 0.00, 0.46), with 3 C at 1.98 Å and 6 Al at 2.46 Å. Form B, which is 0.24 eV higher, is at (0.00, 0.00, 0.50), with 6 C at 2.21 Å and 6 Al at 2.46 Å.", "For the interstitial and the saddle, DFT's energy is that of a structure which the potential relaxed and DFT didn't, since DFT's forces on it were already small.", "On the potential's interstitial and saddle, r²SCAN found forces of 0.08 eV/Å (rms), for which the change from relaxing, under 0.02 eV, was only estimated.", "Of 10 candidate hops, the potential has a finished band for 6. With no correction for the cell's size, it has the limiting hop's top at 1.13 eV. The lowest hops that this calculation left to the potential are one from form B to form B, of 3.34 Å along a, with its top at 1.73 eV; one from form A to form A, of 3.34 Å along a, at 1.74 eV. Those with no finished band include one from form A to form B, of 2.10 Å along c, whose roughly relaxed middle lies at 1.35 eV.", "No barrier is given for all three directions, since the search in the learned potential found no path in all three directions among the hops of up to 6.3 Å that it screened. Longer hops, and paths by way of any but the lowest few resting places, weren't tried.", "The remaining notes are on the crystal's structure and ground state.", "The crystal's relaxation began in space group R3m with 13 atoms in the primitive cell, and ended within 0.03 Å of the higher symmetry of space group R-3m."]}, "run_times": {"this_property": ["The learned potential PET-MAD, relaxations and nudged elastic bands for an interstitial's hops, then single points of the smaller cell in PET-OMat (92 atoms, at least 7 paths, minima and saddles relaxed again with 274 atoms): 30 min on 16 vCPUs (AMD EPYC).", "The learned potential PET-OMat, relaxations and nudged elastic bands for an interstitial's hops, then single points of the smaller cell in PET-MAD (92 atoms, at least 6 paths, minima and saddles relaxed again with 274 atoms): 21 min on 16 vCPUs (Intel Xeon).", "The learned potential PET-OMat, finite-difference Hessian to precondition DFT's steps, 2 runs (92 atoms): 64 s each on 4 vCPUs (AMD EPYC).", "r²SCAN single point, 2 runs (92 atoms, 50 k-points): 55 s to 2.0 min each on 16 vCPUs (AMD EPYC).", "Together these used 15 vCPU-hours."]}}